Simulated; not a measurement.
{"formula": "EuSb2F12", "space_group": "C2", "property": "band gap", "method": {"name": "HSE06, without phonons or spin–orbit coupling", "program": "our DFT code", "known_error": "In our tests on three rock-salt chalcogenides of divalent europium, HSE06's gap was 1 to 1.5 eV narrower than the measured one, and we have no test on its other compounds."}, "notes": ["With divalent europium this gap depends on the code: VASP's is usually about 0.3 eV narrower than our DFT code's.", "HSE06 with spin–orbit coupling isn't set up here for magnets.", "Spin–orbit coupling, which is left out, may change this gap.", "Coordinates of k are in the reciprocal axes of the conventional cell.", "The remaining notes are on the crystal's structure and ground state.", "r²SCAN can make the volume of a compound of divalent Eu 5% too small.", "Going by its formulas, the lowest mixture of competing phases holds more trivalent Eu than the crystal does. r²SCAN binds that ion too weakly, and so puts the crystal too low against that mixture, by up to about 40 meV per atom."], "caution": "The crystal's structure or ground state is in some doubt; see the notes after the results.", "structure": {"cell": {"a": 5.224, "b": 8.94, "c": 9.694, "beta": 100.84}, "sites": [["Eu", "2a", 0, 0, 0], ["Sb", "4c", 0.0976, 0.6649, 0.2823], ["F", "4c", 0.0753, 0.5161, 0.8525], ["F", "4c", 0.1094, 0.8031, 0.8515], ["F", "4c", 0.1657, 0.1781, 0.8524], ["F", "4c", 0.183, 0.6545, 0.6241], ["F", "4c", 0.2, 0.0117, 0.6247], ["F", "4c", 0.2295, 0.3262, 0.6215]], "relaxed_in": "r²SCAN+rVV10", "starting_structure": "a guess, made by putting other elements into another crystal's structure, and relaxing or resizing it with learned potentials"}, "values": {"band_gap_eV": 1.37, "gap_type": "direct", "valence_top_at": "Γ", "conduction_bottom_at": "Γ", "least_direct_gap_eV": 1.37, "band_gap_with_spin_orbit_eV": null}, "ground_state": {"method": "r²SCAN+rVV10", "program": "our DFT code", "energy_above_hull_meV_per_atom": 51, "band_gap_eV": 0.0, "band_gap_with_spin_orbit_eV": 0.0, "magnetic_order": "ferromagnetic", "kind_of_order_is_decided_in_this_method": false}, "notes_on_the_results": {"notes": ["Both edges belong to the majority spin.", "The valence bands are as high at a point near k = (0.67, 0, −0.39), to within 0.01 eV.", "The structure was relaxed as a metal's, since r²SCAN+rVV10 leaves it no gap.", "The remaining notes are on the crystal's structure and ground state.", "The crystal's relaxation moved far from the starting structure.", "The crystal's relaxation began in space group P1 with 15 atoms in the primitive cell, and ended within 0.03 Å of the higher symmetry of space group C2.", "The magnetic order is undecided, since the lowest states are too close to rank with confidence.", "r²SCAN puts europium's filled 4f states too high, which often closes a gap, and then makes its magnetic order unreliable. In that functional the crystal's electrons nearly fill whole bands, so the real one may well be a semiconductor.", "Spin–orbit coupling takes the ground state's density of states at the Fermi level from 0.18 to 0.00 per eV per atom.", "r²SCAN+rVV10 can choose the wrong magnetic order in a metal."]}, "run_times": {"this_property": ["Our DFT code, HSE06 single point with band energies (15 atoms, 80 k-points, bands at 5 k-points, spin-polarised): 73 s on 16 vCPUs (AMD EPYC)."]}}